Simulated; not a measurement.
{"formula": "Ti4C3N", "space_group": "Pm-3m", "property": "vacancy", "of": {"defect": "C vacancy", "charge": 0}, "method": {"name": "r²SCAN supercell, relaxed in a fixed cell", "program": "dft", "known_error": "In 25 pure metals the vacancy's energy was 0.3 eV from the measured one on average and up to 1.1 eV off; no alloy or metallic compound was checked, and of magnetic compounds only two oxides, whose O vacancies were 0.3 and 0.9 eV too high."}, "notes": ["It is in a supercell of 72 atoms that repeats every 9.6 Å.", "In the compound the chemical potential of C is at most its element's, and wherever it is lower, the vacancy costs less by as much."], "structure": {"cell": {"a": 4.301}, "sites": [["Ti", "1a", 0, 0, 0], ["Ti", "3c", 0, 0.5, 0.5], ["C", "3d", 0.5, 0, 0], ["N", "1b", 0.5, 0.5, 0.5]], "relaxed_in": "r²SCAN", "starting_structure": "an ordered model of a disordered alloy, made by putting other elements into a structure from the Materials Project or the Crystallography Open Database and relaxing it with the learned potential PET-OMat"}, "values": {"formation_energy_with_its_atom_put_in_its_element_eV": 0.77, "the_same_with_no_atom_moved_eV": 1.48, "element_as": "graphite (space group P6_3/mmc)", "change_of_net_moment_muB": 0.0}, "ground_state": {"method": "r²SCAN", "program": "dft", "energy_above_hull_meV_per_atom": 0, "magnetic_order": "none"}, "notes_on_the_results": {"notes": ["Relaxing moves the nearest atoms: 6 Ti by 0.10 Å outwards on average.", "A learned potential (PET-OMat) gave DFT its first guess, and found no other low minimum by pushing the atoms around this vacancy."]}, "run_times": {"this_property": ["The learned potential PET-OMat, relaxations of a supercell with a vacancy (71 atoms, 1 defect position): 24 s on 16 vCPUs (Intel Xeon).", "r²SCAN relaxation in a fixed cell, 2 runs (3×3×3 k-mesh, 4 steps): 30 s (72 atoms) and 40 s (71 atoms) on 16 vCPUs (AMD EPYC).", "r²SCAN single point, 5 runs: from 13 s (8 atoms, 1,944 k-points) to 2.4 min (71 atoms, 6×6×6 k-mesh) on 16 vCPUs (AMD EPYC), summing to 4.6 min.", "r²SCAN single point (8 atoms, 243 k-points): 13 s on 4 vCPUs (AMD EPYC).", "Together these used 1.7 vCPU-hours.", "Its runs, timed or not, include those on the perfect crystal, but not any shared ones behind its element's energy."]}}